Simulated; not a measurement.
{"material": "amorphous B₀.₈Ta₀.₂O₁.₇ on Ga₂AsP", "family": "amorphous insulators on silicon, germanium and other cubic channels", "design": {"channel": "Ga2AsP", "host": "B", "guest": "Ta", "share": 0.2, "nitrogen": 0}, "what": "one periodic stack of amorphous B₀.₈Ta₀.₂O₁.₇ and Ga₂AsP(001), with two interfaces", "formula": "Ga48Ta11As20B43O104P20", "method": "A stack is periodic, with two abrupt interfaces on Ga₂AsP(001), and has no native oxide, interlayer, hydrogen or fixed charge. Both of the channel's faces end in Ga. The insulator has just enough extra anions to take the electrons of the faces' cut bonds. The channel is an unstrained, ordered cell of eight atoms, and not a random alloy. The insulator was melted and quenched between the faces by the learned potential PET-MAD, with every mass set to 25 u, under restraints that keep the channel whole, its back bonds free of anions, the anions apart and the film unpolarised. Then r²SCAN relaxed it for up to about eight steps at one k-point, with the channel's inner planes held, and lined up the two sides by the potentials at their atoms. The insulator's edges are medians over 6 cells of the glass alone, which PET-MAD quenched and r²SCAN relaxed. They are from PBE0 with 1/ε∞ of exact exchange, in one snapshot of PET-MAD's zero-point and 300 K vibrations. The channel's edges are HSE06's at r²SCAN's lattice, with the valence edge raised as spin–orbit coupling raises r²SCAN's. The code is our DFT code, but for the channel's lattice and spin–orbit shift and the glass's ε∞, which are VASP's.", "check_against_measurements": {"summary": "This method failed its check, against internal photoemission from one group on 12 channels and photoemission from seven groups on silicon. Between channels, a change in the insulator's conduction edge over the channel's valence edge was 0.68 eV off (root mean square), where 0.5 was allowed and predicting no change gives 0.70. A change of insulator was 0.69 eV off for electrons, against 0.64, and 0.87 for holes, against 0.92. Without silica, both were about twice as far off as predicting no change. Against internal photoemission, the conduction edges of insulators other than silica lay 0.5 eV too low on silicon, on average, and 0.5 eV too high on germanium. Barriers for holes were 0.7 eV too high on average, and Al₂O₃'s and HfO₂'s on silicon 0.9 to 2.3 eV too high. Nine of the alloy channels weren't compared, SiGe among them. The channel's gap, which the barrier for electrons subtracts, is unchecked, as are the density, the permittivity and the bonds.", "properties": {}}, "caveats": ["The potential feels no long-range field, and it sets where the ions near the interface end up, and so the interface's dipole. Melting eight pairs again in r²SCAN moved their mean barriers by up to 0.7 eV, and the standard errors leave that out.", "A stack has a gap if r²SCAN gives it over 0.3 eV at its one k-point. The others are averaged in, and the mean is unsound if they are the majority.", "By our own rule, a cell is partly crystallised if its cations' strongest Bragg peak is over half a perfect crystal's. Glassy ones have 0.15 to 0.4 of it, and some lie between.", "The hybrid's gaps of these glasses can miss those of real films by about 2 eV either way. Silica's is 9.9 eV against a measured 8.9 (Afanas'ev and Stesmans, 2000)."], "this_stack": {"electron_barrier_ev": 2.165, "hole_barrier_ev": 3.548, "r2scan_gap_at_one_k_point_ev": 2.075}, "mean_of_all_stacks": {"electron_barrier_ev": 1.76, "hole_barrier_ev": 3.953, "percent_with_a_gap": 100.0}, "partly_crystallised": false, "strongest_bragg_peak_of_the_cations": 0.155, "mean_atom_of_the_channel_faces": {"bonds_to_insulator_anions": 2.0, "bonds_to_insulator_cations": 0.062, "bonds_along_the_face": 0.0, "share_with_under_four_bonds": 0.062}, "largest_force_left_ev_angstrom": 0.458, "quench_ps": 13.8, "structure_from_learned_potential": {"lattice_angstrom": [[11.115, 0.0, 0.0], [0.0, 11.115, 0.0], [0.0, 0.0, 34.592]], "sites_fractional": [["Ga", 0.9943, 0.9729, 0.4032], ["Ga", 0.2703, 0.2807, 0.4083], ["Ga", 0.9952, 0.4842, 0.3993], ["Ga", 0.2684, 0.7609, 0.3999], ["Ga", 0.4944, 0.9914, 0.395], ["Ga", 0.7606, 0.2655, 0.3998], ["Ga", 0.4979, 0.4684, 0.4036], ["Ga", 0.7733, 0.7732, 0.4024], ["P", 0.131, 0.3721, 0.3625], ["As", 0.3695, 0.1341, 0.3632], ["P", 0.1258, 0.8657, 0.3615], ["As", 0.3877, 0.6199, 0.3635], ["P", 0.6261, 0.3685, 0.3591], ["As", 0.8823, 0.1219, 0.3639], ["P", 0.6341, 0.876, 0.3612], ["As", 0.8734, 0.6243, 0.3622], ["Ga", 0.0074, 0.2491, 0.3224], ["Ga", 0.2441, 0.0002, 0.3226], ["Ga", 0.0047, 0.7456, 0.3211], ["Ga", 0.2485, 0.5033, 0.3228], ["Ga", 0.5038, 0.2463, 0.3207], ["Ga", 0.7502, 0.006, 0.3215], ["Ga", 0.5066, 0.7487, 0.3218], ["Ga", 0.7436, 0.5005, 0.3214], ["P", 0.125, 0.125, 0.2812], ["As", 0.375, 0.375, 0.2812], ["P", 0.125, 0.625, 0.2812], ["As", 0.375, 0.875, 0.2812], ["P", 0.625, 0.125, 0.2812], ["As", 0.875, 0.375, 0.2812], ["P", 0.625, 0.625, 0.2812], ["As", 0.875, 0.875, 0.2812], ["Ga", 0.0044, 0.0, 0.241], ["Ga", 0.2456, 0.25, 0.241], ["Ga", 0.0044, 0.5, 0.241], ["Ga", 0.2456, 0.75, 0.241], ["Ga", 0.5044, 0.0, 0.241], ["Ga", 0.7456, 0.25, 0.241], ["Ga", 0.5044, 0.5, 0.241], ["Ga", 0.7456, 0.75, 0.241], ["P", 0.125, 0.375, 0.2008], ["As", 0.375, 0.125, 0.2008], ["P", 0.125, 0.875, 0.2008], ["As", 0.375, 0.625, 0.2008], ["P", 0.625, 0.375, 0.2008], ["As", 0.875, 0.125, 0.2008], ["P", 0.625, 0.875, 0.2008], ["As", 0.875, 0.625, 0.2008], ["Ga", 0.0044, 0.25, 0.1607], ["Ga", 0.2456, 0.0, 0.1607], ["Ga", 0.0044, 0.75, 0.1607], ["Ga", 0.2456, 0.5, 0.1607], ["Ga", 0.5044, 0.25, 0.1607], ["Ga", 0.7456, 0.0, 0.1607], ["Ga", 0.5044, 0.75, 0.1607], ["Ga", 0.7456, 0.5, 0.1607], ["P", 0.125, 0.125, 0.1205], ["As", 0.375, 0.375, 0.1205], ["P", 0.125, 0.625, 0.1205], ["As", 0.375, 0.875, 0.1205], ["P", 0.625, 0.125, 0.1205], ["As", 0.875, 0.375, 0.1205], ["P", 0.625, 0.625, 0.1205], ["As", 0.875, 0.875, 0.1205], ["Ga", 0.0086, 0.997, 0.0822], ["Ga", 0.2389, 0.2524, 0.08], ["Ga", 0.998, 0.5026, 0.0794], ["Ga", 0.2453, 0.7506, 0.0822], ["Ga", 0.5017, 0.0071, 0.081], ["Ga", 0.7399, 0.2544, 0.0793], ["Ga", 0.5074, 0.4991, 0.0798], ["Ga", 0.7469, 0.7532, 0.0783], ["P", 0.1152, 0.3777, 0.0371], ["As", 0.372, 0.1331, 0.0415], ["P", 0.1257, 0.8714, 0.0419], ["As", 0.3759, 0.63, 0.0437], ["P", 0.6186, 0.3757, 0.0348], ["As", 0.8759, 0.1202, 0.0449], ["P", 0.6246, 0.8895, 0.0407], ["As", 0.8758, 0.6248, 0.0361], ["Ga", 0.9758, 0.2552, 0.0026], ["Ga", 0.2614, 0.9836, 0.0055], ["Ga", 0.0341, 0.7298, 0.9993], ["Ga", 0.2545, 0.5026, 0.0031], ["Ga", 0.4527, 0.2874, 0.9972], ["Ga", 0.7576, 0.0015, 0.0004], ["Ga", 0.4913, 0.7716, 0.0056], ["Ga", 0.721, 0.5226, 0.9965], ["O", 0.4081, 0.2471, 0.5997], ["O", 0.0837, 0.2917, 0.5365], ["O", 0.778, 0.4549, 0.4805], ["O", 0.3819, 0.7244, 0.5565], ["B", 0.6045, 0.1048, 0.791], ["B", 0.5049, 0.6704, 0.83], ["Ta", 0.3375, 0.1143, 0.9249], ["O", 0.2688, 0.447, 0.6307], ["B", 0.1776, 0.8131, 0.7427], ["O", 0.4883, 0.2129, 0.4937], ["O", 0.9619, 0.349, 0.4841], ["Ta", 0.7955, 0.9927, 0.879], ["O", 0.7371, 0.9042, 0.7186], ["O", 0.4539, 0.1879, 0.9531], ["O", 0.9066, 0.7848, 0.7989], ["B", 0.1329, 0.1234, 0.4596], ["O", 0.6059, 0.6438, 0.984], ["O", 0.1644, 0.8792, 0.6238], ["B", 0.1986, 0.6757, 0.9393], ["O", 0.2032, 0.2198, 0.4514], ["O", 0.2228, 0.0635, 0.9604], ["O", 0.0187, 0.0221, 0.6819], ["Ta", 0.3045, 0.7087, 0.5069], ["B", 0.7456, 0.567, 0.9168], ["O", 0.9744, 0.8383, 0.5033], ["B", 0.58, 0.6762, 0.9459], ["O", 0.5426, 0.8689, 0.5613], ["B", 0.4839, 0.9746, 0.5675], ["O", 0.3421, 0.0986, 0.6649], ["O", 0.851, 0.0422, 0.8301], ["B", 0.1453, 0.6104, 0.4619], ["O", 0.41, 0.5744, 0.4969], ["O", 0.2335, 0.2324, 0.9021], ["O", 0.2148, 0.16, 0.8377], ["O", 0.3559, 0.404, 0.9785], ["O", 0.734, 0.1209, 0.9656], ["O", 0.7279, 0.732, 0.4515], ["O", 0.7565, 0.7456, 0.5286], ["O", 0.4008, 0.1138, 0.8689], ["O", 0.6263, 0.4289, 0.8071], ["Ta", 0.6266, 0.1218, 0.4863], ["O", 0.403, 0.8388, 0.6645], ["B", 0.5012, 0.752, 0.5612], ["O", 0.9559, 0.3435, 0.742], ["B", 0.8378, 0.2124, 0.6225], ["O", 0.5152, 0.0751, 0.5468], ["O", 0.8744, 0.3778, 0.4231], ["O", 0.7253, 0.2012, 0.5224], ["O", 0.6228, 0.506, 0.4355], ["O", 0.498, 0.7691, 0.9458], ["O", 0.0186, 0.8013, 0.9527], ["O", 0.6213, 0.6385, 0.8236], ["B", 0.9139, 0.0624, 0.796], ["O", 0.6258, 0.9842, 0.8853], ["O", 0.2442, 0.6586, 0.8543], ["B", 0.8839, 0.4432, 0.6304], ["O", 0.2852, 0.7565, 0.9312], ["O", 0.907, 0.9437, 0.9175], ["O", 0.0299, 0.6635, 0.8531], ["B", 0.3794, 0.8351, 0.9419], ["O", 0.1488, 0.4054, 0.7227], ["O", 0.1705, 0.6335, 0.9777], ["O", 0.0937, 0.1141, 0.4978], ["O", 0.2288, 0.6967, 0.4474], ["O", 0.1328, 0.6227, 0.911], ["O", 0.8403, 0.8757, 0.9795], ["B", 0.6574, 0.4755, 0.4713], ["B", 0.0542, 0.9161, 0.698], ["O", 0.9843, 0.8148, 0.6951], ["O", 0.1829, 0.8261, 0.5192], ["B", 0.9213, 0.8738, 0.9497], ["O", 0.1109, 0.3422, 0.788], ["O", 0.804, 0.5558, 0.8095], ["O", 0.7699, 0.7219, 0.5954], ["O", 0.8706, 0.9128, 0.6461], ["B", 0.4347, 0.8987, 0.4545], ["B", 0.9942, 0.8534, 0.7836], ["O", 0.8616, 0.6979, 0.6565], ["O", 0.0409, 0.8364, 0.569], ["O", 0.1847, 0.634, 0.6847], ["B", 0.1744, 0.4077, 0.8137], ["O", 0.9839, 0.9763, 0.7796], ["Ta", 0.4105, 0.2288, 0.5457], ["B", 0.1351, 0.6486, 0.8725], ["B", 0.6892, 0.987, 0.7358], ["Ta", 0.8651, 0.6836, 0.8424], ["O", 0.4093, 0.8337, 0.4855], ["O", 0.4132, 0.6016, 0.8173], ["O", 0.9149, 0.2426, 0.9553], ["O", 0.1648, 0.9036, 0.7154], ["O", 0.3791, 0.3858, 0.4254], ["O", 0.331, 0.3294, 0.6974], ["B", 0.6835, 0.5365, 0.8117], ["O", 0.1433, 0.6784, 0.6015], ["O", 0.3926, 0.9385, 0.9138], ["O", 0.5887, 0.6662, 0.563], ["B", 0.7944, 0.2376, 0.5531], ["B", 0.0657, 0.834, 0.53], ["O", 0.5597, 0.0128, 0.8125], ["O", 0.1554, 0.2284, 0.6338], ["O", 0.8797, 0.3254, 0.5481], ["B", 0.1435, 0.1949, 0.5229], ["Ta", 0.8112, 0.8334, 0.4858], ["O", 0.7742, 0.4978, 0.9478], ["O", 0.5163, 0.9945, 0.4514], ["O", 0.2578, 0.1727, 0.5368], ["B", 0.9192, 0.0205, 0.6578], ["O", 0.1005, 0.8, 0.7728], ["O", 0.7623, 0.323, 0.7675], ["B", 0.8195, 0.1721, 0.9421], ["O", 0.8111, 0.1505, 0.903], ["B", 0.8757, 0.2779, 0.7634], ["O", 0.8008, 0.5282, 0.621], ["B", 0.2078, 0.255, 0.864], ["Ta", 0.1503, 0.5546, 0.6385], ["B", 0.1177, 0.8009, 0.5978], ["O", 0.0022, 0.4769, 0.6371], ["O", 0.3716, 0.879, 0.9826], ["O", 0.3921, 0.9808, 0.5935], ["O", 0.88, 0.881, 0.4285], ["O", 0.1049, 0.0369, 0.4341], ["B", 0.8089, 0.6507, 0.6244], ["O", 0.6466, 0.0814, 0.7538], ["Ta", 0.4819, 0.9449, 0.8569], ["B", 0.6678, 0.3225, 0.7922], ["O", 0.5847, 0.4524, 0.5022], ["B", 0.2715, 0.418, 0.7156], ["O", 0.8509, 0.3281, 0.6335], ["O", 0.6348, 0.6307, 0.9149], ["O", 0.7934, 0.8204, 0.8651], ["B", 0.9731, 0.3246, 0.5226], ["O", 0.3839, 0.8754, 0.4181], ["O", 0.268, 0.7287, 0.7401], ["O", 0.7825, 0.1822, 0.5879], ["B", 0.2623, 0.6315, 0.7167], ["O", 0.4879, 0.7806, 0.848], ["O", 0.8187, 0.5829, 0.8864], ["O", 0.3238, 0.5277, 0.7235], ["O", 0.7244, 0.9729, 0.4927], ["B", 0.4673, 0.4758, 0.5103], ["O", 0.3242, 0.9695, 0.8293], ["O", 0.1846, 0.3679, 0.8517], ["B", 0.2931, 0.5936, 0.8252], ["B", 0.7057, 0.709, 0.5625], ["O", 0.2269, 0.5132, 0.8039], ["O", 0.8699, 0.1266, 0.6479], ["B", 0.8993, 0.8107, 0.6662], ["O", 0.0581, 0.5594, 0.4408], ["O", 0.6877, 0.1889, 0.4414], ["B", 0.8684, 0.3959, 0.4636], ["Ta", 0.303, 0.2588, 0.6461], ["O", 0.1677, 0.5954, 0.5004], ["O", 0.6073, 0.2199, 0.8041], ["B", 0.3064, 0.0815, 0.8424], ["B", 0.0739, 0.3635, 0.7504], ["O", 0.4109, 0.3955, 0.5351], ["Ta", 0.3171, 0.9467, 0.6413], ["O", 0.9096, 0.1711, 0.7789]]}, "structure_after_r2scan": {"lattice_angstrom": [[11.115, 0.0, 0.0], [0.0, 11.115, 0.0], [0.0, 0.0, 34.592]], "sites_fractional": [["Ga", 0.9871, 0.9725, 0.4035], ["Ga", 0.263, 0.2831, 0.4057], ["Ga", 0.9892, 0.4859, 0.3987], ["Ga", 0.2608, 0.7673, 0.399], ["Ga", 0.4908, 0.9943, 0.3935], ["Ga", 0.7574, 0.2698, 0.3993], ["Ga", 0.4893, 0.4703, 0.4018], ["Ga", 0.765, 0.773, 0.4009], ["P", 0.1254, 0.3758, 0.3613], ["As", 0.3659, 0.1357, 0.3621], ["P", 0.1195, 0.8695, 0.3606], ["As", 0.3814, 0.6241, 0.3636], ["P", 0.6218, 0.3699, 0.3585], ["As", 0.8803, 0.125, 0.3643], ["P", 0.6298, 0.8782, 0.3601], ["As", 0.8689, 0.6253, 0.3616], ["Ga", 0.0058, 0.2483, 0.3219], ["Ga", 0.2423, 0.0002, 0.3221], ["Ga", 0.0025, 0.7446, 0.3208], ["Ga", 0.247, 0.5044, 0.3224], ["Ga", 0.5026, 0.2455, 0.3201], ["Ga", 0.7502, 0.0072, 0.3214], ["Ga", 0.5044, 0.7482, 0.3215], ["Ga", 0.7417, 0.4996, 0.321], ["P", 0.125, 0.125, 0.2812], ["As", 0.375, 0.375, 0.2812], ["P", 0.125, 0.625, 0.2812], ["As", 0.375, 0.875, 0.2812], ["P", 0.625, 0.125, 0.2812], ["As", 0.875, 0.375, 0.2812], ["P", 0.625, 0.625, 0.2812], ["As", 0.875, 0.875, 0.2812], ["Ga", 0.0044, 0.0, 0.241], ["Ga", 0.2456, 0.25, 0.241], ["Ga", 0.0044, 0.5, 0.241], ["Ga", 0.2456, 0.75, 0.241], ["Ga", 0.5044, 0.0, 0.241], ["Ga", 0.7456, 0.25, 0.241], ["Ga", 0.5044, 0.5, 0.241], ["Ga", 0.7456, 0.75, 0.241], ["P", 0.125, 0.375, 0.2008], ["As", 0.375, 0.125, 0.2008], ["P", 0.125, 0.875, 0.2008], ["As", 0.375, 0.625, 0.2008], ["P", 0.625, 0.375, 0.2008], ["As", 0.875, 0.125, 0.2008], ["P", 0.625, 0.875, 0.2008], ["As", 0.875, 0.625, 0.2008], ["Ga", 0.0044, 0.25, 0.1607], ["Ga", 0.2456, 0.0, 0.1607], ["Ga", 0.0044, 0.75, 0.1607], ["Ga", 0.2456, 0.5, 0.1607], ["Ga", 0.5044, 0.25, 0.1607], ["Ga", 0.7456, 0.0, 0.1607], ["Ga", 0.5044, 0.75, 0.1607], ["Ga", 0.7456, 0.5, 0.1607], ["P", 0.125, 0.125, 0.1205], ["As", 0.375, 0.375, 0.1205], ["P", 0.125, 0.625, 0.1205], ["As", 0.375, 0.875, 0.1205], ["P", 0.625, 0.125, 0.1205], ["As", 0.875, 0.375, 0.1205], ["P", 0.625, 0.625, 0.1205], ["As", 0.875, 0.875, 0.1205], ["Ga", 0.0097, 0.9964, 0.0818], ["Ga", 0.24, 0.2494, 0.0797], ["Ga", 0.0008, 0.4993, 0.0795], ["Ga", 0.2471, 0.7483, 0.0823], ["Ga", 0.5042, 0.0048, 0.0809], ["Ga", 0.7418, 0.2518, 0.0797], ["Ga", 0.5094, 0.4966, 0.0804], ["Ga", 0.7487, 0.7511, 0.0786], ["P", 0.1148, 0.3716, 0.0362], ["As", 0.3736, 0.1285, 0.0409], ["P", 0.1277, 0.8688, 0.0415], ["As", 0.3769, 0.6244, 0.0441], ["P", 0.6194, 0.3706, 0.0357], ["As", 0.8762, 0.1185, 0.044], ["P", 0.6269, 0.8853, 0.0403], ["As", 0.8792, 0.6227, 0.0368], ["Ga", 0.9756, 0.2486, 0.9998], ["Ga", 0.2663, 0.976, 0.0046], ["Ga", 0.0392, 0.7234, 0.0003], ["Ga", 0.2581, 0.4941, 0.0037], ["Ga", 0.4564, 0.2818, 0.997], ["Ga", 0.7623, 0.9944, 0.0], ["Ga", 0.495, 0.7623, 0.0065], ["Ga", 0.7262, 0.5156, 0.999], ["O", 0.4098, 0.2621, 0.5903], ["O", 0.0662, 0.3012, 0.5374], ["O", 0.7673, 0.4717, 0.4795], ["O", 0.3642, 0.7358, 0.5548], ["B", 0.6048, 0.0794, 0.7918], ["B", 0.5082, 0.6486, 0.8289], ["Ta", 0.348, 0.1031, 0.9244], ["O", 0.2259, 0.4311, 0.6225], ["B", 0.1715, 0.7975, 0.7355], ["O", 0.4934, 0.2449, 0.4881], ["O", 0.9481, 0.3646, 0.4857], ["Ta", 0.807, 0.9708, 0.8786], ["O", 0.7194, 0.8687, 0.7209], ["O", 0.4609, 0.1799, 0.9529], ["O", 0.9154, 0.7487, 0.7983], ["B", 0.1191, 0.1278, 0.4576], ["O", 0.6123, 0.6371, 0.9855], ["O", 0.1345, 0.8854, 0.6182], ["B", 0.2022, 0.6647, 0.9403], ["O", 0.1854, 0.2247, 0.4472], ["O", 0.2305, 0.0523, 0.9585], ["O", 0.0136, 0.0276, 0.6815], ["Ta", 0.2832, 0.7286, 0.5059], ["B", 0.7522, 0.551, 0.9192], ["O", 0.9558, 0.8383, 0.5004], ["B", 0.5854, 0.6637, 0.9472], ["O", 0.5204, 0.8854, 0.5562], ["B", 0.4543, 0.9881, 0.5556], ["O", 0.3547, 0.0963, 0.6531], ["O", 0.8595, 0.0157, 0.8287], ["B", 0.1309, 0.6228, 0.4608], ["O", 0.3958, 0.6029, 0.4911], ["O", 0.2459, 0.2191, 0.8999], ["O", 0.2354, 0.1479, 0.8351], ["O", 0.361, 0.3989, 0.9781], ["O", 0.7374, 0.1079, 0.9631], ["O", 0.7118, 0.7335, 0.4495], ["O", 0.7342, 0.7527, 0.5281], ["O", 0.4154, 0.0951, 0.8689], ["O", 0.629, 0.4038, 0.8093], ["Ta", 0.6171, 0.1289, 0.4846], ["O", 0.384, 0.8437, 0.6402], ["B", 0.482, 0.7679, 0.5604], ["O", 0.9512, 0.3109, 0.7403], ["B", 0.8176, 0.2171, 0.6231], ["O", 0.4934, 0.0863, 0.5351], ["O", 0.8663, 0.3841, 0.4235], ["O", 0.7171, 0.1996, 0.5224], ["O", 0.6157, 0.5094, 0.4326], ["O", 0.4985, 0.7513, 0.9456], ["O", 0.0233, 0.7866, 0.9523], ["O", 0.6249, 0.6142, 0.8248], ["B", 0.9109, 0.0299, 0.7928], ["O", 0.6387, 0.9501, 0.8854], ["O", 0.257, 0.6165, 0.8558], ["B", 0.8377, 0.4462, 0.6315], ["O", 0.2852, 0.7482, 0.9308], ["O", 0.9171, 0.9357, 0.9186], ["O", 0.0433, 0.6222, 0.8525], ["B", 0.3828, 0.8215, 0.9423], ["O", 0.1447, 0.3681, 0.7217], ["O", 0.176, 0.6275, 0.9789], ["O", 0.0724, 0.1315, 0.4951], ["O", 0.2107, 0.713, 0.4466], ["O", 0.141, 0.6029, 0.9126], ["O", 0.8528, 0.87, 0.9814], ["B", 0.6476, 0.4938, 0.4695], ["B", 0.0455, 0.9191, 0.6969], ["O", 0.9692, 0.8224, 0.6944], ["O", 0.1584, 0.8376, 0.5217], ["B", 0.9298, 0.8643, 0.9506], ["O", 0.0977, 0.3289, 0.7883], ["O", 0.8079, 0.5281, 0.8119], ["O", 0.7604, 0.7263, 0.5946], ["O", 0.847, 0.9313, 0.6503], ["B", 0.4156, 0.9159, 0.4535], ["B", 0.9941, 0.8203, 0.78], ["O", 0.8322, 0.7139, 0.6586], ["O", 0.0036, 0.825, 0.5674], ["O", 0.1477, 0.6027, 0.6826], ["B", 0.1727, 0.39, 0.8119], ["O", 0.9765, 0.9424, 0.7751], ["Ta", 0.3996, 0.2538, 0.5358], ["B", 0.1469, 0.6135, 0.8734], ["B", 0.6771, 0.9564, 0.737], ["Ta", 0.8788, 0.6537, 0.844], ["O", 0.3775, 0.8634, 0.4856], ["O", 0.4177, 0.5841, 0.8128], ["O", 0.9203, 0.2262, 0.9519], ["O", 0.1566, 0.8988, 0.7128], ["O", 0.3706, 0.3876, 0.4237], ["O", 0.3168, 0.3175, 0.686], ["B", 0.6872, 0.5113, 0.8138], ["O", 0.1103, 0.6769, 0.6021], ["O", 0.4013, 0.9238, 0.9139], ["O", 0.5697, 0.6851, 0.5666], ["B", 0.7843, 0.2359, 0.5533], ["B", 0.0384, 0.8345, 0.5295], ["O", 0.5678, 0.9871, 0.8142], ["O", 0.1642, 0.1856, 0.6182], ["O", 0.8611, 0.3317, 0.549], ["B", 0.1268, 0.2123, 0.5192], ["Ta", 0.7916, 0.8345, 0.4844], ["O", 0.7809, 0.4846, 0.9507], ["O", 0.4996, 0.0094, 0.4501], ["O", 0.2477, 0.1994, 0.5265], ["B", 0.91, 0.0342, 0.6594], ["O", 0.0989, 0.7709, 0.7659], ["O", 0.7601, 0.2993, 0.7678], ["B", 0.8234, 0.1563, 0.9393], ["O", 0.8131, 0.132, 0.9001], ["B", 0.8691, 0.2472, 0.7614], ["O", 0.7613, 0.5401, 0.6272], ["B", 0.2212, 0.2407, 0.8618], ["Ta", 0.1121, 0.5406, 0.634], ["B", 0.0847, 0.7984, 0.5961], ["O", 0.9615, 0.4669, 0.6335], ["O", 0.3762, 0.868, 0.9826], ["O", 0.3485, 0.9989, 0.5756], ["O", 0.8682, 0.8816, 0.4269], ["O", 0.0996, 0.0307, 0.4352], ["B", 0.7819, 0.6619, 0.627], ["O", 0.6395, 0.0549, 0.7538], ["Ta", 0.4888, 0.9198, 0.8592], ["B", 0.6678, 0.2978, 0.7934], ["O", 0.573, 0.4875, 0.5007], ["B", 0.2584, 0.3956, 0.7089], ["O", 0.7931, 0.3338, 0.6325], ["O", 0.6435, 0.6173, 0.9168], ["O", 0.8204, 0.7964, 0.8667], ["B", 0.9555, 0.3354, 0.5237], ["O", 0.3782, 0.8807, 0.4166], ["O", 0.2615, 0.7157, 0.7278], ["O", 0.7795, 0.1755, 0.5875], ["B", 0.2411, 0.6092, 0.7101], ["O", 0.4899, 0.7561, 0.8483], ["O", 0.8245, 0.5603, 0.888], ["O", 0.3055, 0.5082, 0.7166], ["O", 0.7085, 0.9762, 0.4899], ["B", 0.4527, 0.5055, 0.5054], ["O", 0.3349, 0.9516, 0.8295], ["O", 0.1883, 0.3515, 0.8497], ["B", 0.3004, 0.5658, 0.823], ["B", 0.6884, 0.7198, 0.5632], ["O", 0.2329, 0.49, 0.8003], ["O", 0.8707, 0.1454, 0.6495], ["B", 0.8759, 0.8246, 0.6683], ["O", 0.0475, 0.5673, 0.4396], ["O", 0.6867, 0.1879, 0.4399], ["B", 0.8569, 0.4088, 0.4636], ["Ta", 0.2992, 0.2505, 0.6342], ["O", 0.1515, 0.6103, 0.4996], ["O", 0.6067, 0.1951, 0.8043], ["B", 0.3227, 0.0653, 0.8419], ["B", 0.0669, 0.337, 0.7498], ["O", 0.3923, 0.421, 0.5277], ["Ta", 0.2921, 0.9606, 0.6259], ["O", 0.8965, 0.1344, 0.7735]]}, "definitions": "The barrier for holes is the channel's valence edge less the insulator's, and that for electrons is the insulator's conduction edge less the channel's. By our own rule, the glass's valence edge passes over one filled level for every 20 anions, which in oxides usually puts it 0.2 to 0.7 eV under the highest, and with nitrogen can put it further. Its conduction edge passes over up to as many empty levels that are spread over fewer than ten atoms.", "run_times": ["r²SCAN and HSE06 on the channel's crystal in our DFT code (8 atoms): 49 s on 16 vCPUs (AMD EPYC).", "melt, quench and vibrations of the glass with PET-MAD, 6 runs (119 atoms): 3,123 to 4,122 s each on 4 vCPUs (AMD EPYC).", "r²SCAN relaxation of the glass in our DFT code, 6 runs (119 atoms): 272 to 992 s each on 16 vCPUs (AMD EPYC, Intel Xeon).", "levels of the glass in our DFT code, once with HSE06 and twice with dielectric-dependent PBE0, 6 runs (119 atoms): 239 to 774 s each on 16 vCPUs (AMD EPYC, Intel Xeon).", "melt and quench of the insulator on the channel with PET-MAD, 10 runs (246 atoms): 1,328 to 1,884 s each on 16 vCPUs (AMD EPYC).", "r²SCAN relaxation of the stack in our DFT code, 10 runs (246 atoms): 226 to 815 s each on 16 vCPUs (AMD EPYC, Intel Xeon)."]}